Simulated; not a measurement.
{"formula": "Ga5P3Se3", "space_group": "Pmm2", "property": "point defect", "of": {"defect": "Se on P's site", "site": ["P", "2g", 0, 0.1667, 0.2493]}, "method": {"name": "r²SCAN supercell at one k-point, searched from several starting structures in PBEsol, corrected for its size, and set against HSE06's band edges", "program": "VASP 6.6.1, with our DFT code for the band edges and the permittivity, and pydefect 0.10.1 for the correction"}, "notes": ["Charges from +1 to −1 were calculated, in a supercell of 55 atoms whose images lie 9.5 Å apart. There, at one mean-value k-point, away from Γ, VASP relaxed eleven defect structures with PBEsol, and then, with r²SCAN, the best at each charge that the defect held. A relaxation stops, often at its first step in the second functional, once it is predicted to gain under 4 meV more in the first or 8 meV in the second, and that gain is counted. One that runs out of steps may have up to 50 meV left. The size correction (after Kumagai and Oba) uses a static permittivity of 10.4 to 11.9 by axis. Of two sites it is on the one that is lowest at a charge of +1, by 0.05 eV in PBEsol. Its other charges were started only there, and on another site its levels may differ.", "Only the nearest neighbours are listed, so longer bonds may be left out."], "caution": "Some of these results are doubtful; see the notes after them.", "values": {"host_band_gap_eV": 1.59, "stable_charges": [1], "further_charges_may_be_stable": true, "transition_levels": [], "formation_energy_with_fermi_level_at_valence_band_top_eV": {"+1": -0.01}, "formation_energy_with_fermi_level_in_mid_gap_eV": 0.79, "growth_for_these_energies": {"favours_the_defect": "most", "chemical_potentials_from_elements_at_0_K_eV": {"Se": -0.73, "P": -0.39}, "in_equilibrium_with": ["the phases into which the crystal would decompose, in its place", "solid GaP from the Materials Project", "solid Ga₂Se₃ from the Materials Project", "solid Ga₇Se₁₀ (structure by analogy)"]}, "opposite_growth": {"chemical_potentials_from_elements_at_0_K_eV": {"Se": -0.47, "P": 0.0}, "in_equilibrium_with": ["the phases into which the crystal would decompose, in its place", "elemental P", "solid GaP from the Materials Project", "solid Ga₂Se₃ from the Materials Project"], "adds_to_formation_energy_eV": 0.13}}, "structure": {"cell": {"a": 3.86, "b": 11.578, "c": 5.509}, "sites": [["Ga", "1a", 0, 0, 0], ["Ga", "2g", 0, 0.3365, 0.0084], ["Ga", "2h", 0.5, 0.1632, 0.4969], ["P", "1c", 0.5, 0, 0.7516], ["P", "2g", 0, 0.1667, 0.2493], ["Se", "1b", 0, 0.5, 0.2591], ["Se", "2h", 0.5, 0.3412, 0.7306]], "relaxed_in": "r²SCAN", "starting_structure": "a calculated one, made by putting other elements into a structure from the Materials Project or the Crystallography Open Database and relaxing it with the learned potential PET-OMat"}, "ground_state": {"method": "r²SCAN", "program": "our DFT code", "energy_above_hull_meV_per_atom": 6, "magnetic_order": "none"}, "notes_on_the_results": {"notes": ["Aligned by the mean electrostatic potential, HSE06's valence-band top lies 0.30 eV below r²SCAN's, and its conduction-band bottom 0.23 eV above r²SCAN's, whose gap is 1.06 eV with the supercell's settings. Unless it is said below, a deep level stays put while those edges move, so its depth changes by that edge's shift.", "At a charge of +1, it has 4 Ga at 2.52 to 2.55 Å, where P had 4 Ga at 2.37 Å. At a charge of −1, it has 3 Ga at 2.46 Å, where P had 4 Ga at 2.37 Å (of which 1 Ga is now 3.97 Å away), and one Ga atom has moved 1.7 Å away from the defect's site.", "These energies put the crystal 6 meV per atom above its competing phases of other formulas, which is within the functional's error, so it is taken as level with them, which narrows the chemical potentials' range or fixes them.", "The energy at a charge of −1 turns on whether one of its orbitals shifts with a band edge from r²SCAN to HSE06, so neither that nor its levels are settled. Whether a charge more negative than +1 is stable isn't known, since that turns on an energy that this method can't give.", "These numbers aren't settled, and are only for information. With the Fermi level at the valence-band top, the formation energy came out at 3.09 eV at a charge of −1. Counted from the valence-band top, the runs put the level (+1/−1) at 1.55 eV.", "With the Fermi level less than 0.01 eV above the valence-band top its energy is below zero, so it would form until it had pushed the Fermi level back.", "The remaining notes are on the crystal's structure and ground state.", "At its size, the gap in r²SCAN is typically 20 to 40% too narrow, by our tests, and can be under half the real one."], "on_the_method": {"known_error": "This sort of defect wasn't checked systematically, but donors' levels deeper than 0.1 eV were 0.4 eV from measured ones on average, and anion vacancies' 0.6 eV; formation energies were 0.5 eV off for Schottky and Frenkel pairs, nearly all in halides, and a like calculation of neutral oxygen vacancies was 0.8 eV off."}}, "run_times": {"this_property": ["Our DFT code, r²SCAN single point (11 atoms, 32 k-points): 10 s on 4 vCPUs (AMD EPYC).", "Our DFT code, HSE06 single point with band energies (11 atoms, 64 k-points, bands at 4 k-points): 1.8 min on 16 vCPUs (AMD EPYC).", "Our DFT code, r²SCAN single point with band energies (11 atoms, 72 k-points, bands at 4 k-points): 13 s on 4 vCPUs (AMD EPYC).", "Our DFT code, r²SCAN DFPT Γ-point phonons, permittivity and Born charges with their ground state (11 atoms, 100 k-points, 384-point k-mesh for the density and further k-points of its own for the field's response): 87 s on 16 vCPUs (AMD EPYC).", "pydefect, finite-size charge corrections, 13 runs: 2 to 4 s each on 4 vCPUs (AMD EPYC), summing to 30 s.", "Its runs, timed or not, include those on the perfect crystal, and any on an element, but not those behind its hull of competing phases."]}}